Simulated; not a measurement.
{"formula": "Sc5Pd4Ge6", "space_group": "Immm", "property": "optical response and colour of a metal", "method": {"name": "r²SCAN", "program": "dft", "known_error": "In our tests on 21 metals, its reflectance near 633 nm missed the measured one by 4 percentage points in the median, but by 19 to 28 in copper, TiN and AuAl₂, and in an earlier test by 38 in VN."}, "notes": ["The spectrum is that of independent particles, without local fields or spin–orbit coupling. The free electrons' damping isn't calculated, but taken as 0.1 eV. The transitions between bands are smeared by 0.1 eV, and their lifetimes, which would smooth peaks and dips, are left out.", "A reflectance is a flat surface's at normal incidence, and the colour is that of its mirror reflection in daylight. They and ε are means over polarisations. The film is free-standing and has that mean ε, and the sunlight is AM1.5G. The sphere is far smaller than the wavelength, and a value for a range is a mean over photon energy.", "The lowest plasmon is taken as the first energy at which ε₁ rises through zero with an ε₂ under 2, or under 5 if that zero is sharp. The strongest peak of energy loss can lie far higher. Over 8 eV ε₁ often grazes zero, so the plasmon can be many eV wide, and another zero could have counted. Its energy hasn't been tested against measurement."], "structure": {"cell": {"a": 4.033, "b": 9.775, "c": 13.33}, "sites": [["Sc", "2a", 0, 0, 0], ["Sc", "4h", 0, 0.1695, 0.5], ["Sc", "4i", 0, 0, 0.269], ["Pd", "8l", 0, 0.2689, 0.1702], ["Ge", "4j", 0.5, 0, 0.4081], ["Ge", "8l", 0, 0.3744, 0.3588]], "relaxed_in": "r²SCAN", "starting_structure": "a calculated one, made by putting other elements into a structure from the Materials Project or the Crystallography Open Database and relaxing it with the learned potential PET-OMat"}, "values": {"unscreened_plasma_energy_of_free_electrons_eV": 2.18, "least_unscreened_plasma_energy_over_polarisations_eV": 1.67, "polarisation_of_plasmon_and_onset": "along a", "lowest_plasmon_eV": 16.52, "interband_onset_eV": null, "reflectance_percent": {"450 nm": 48, "550 nm": 51, "633 nm": 52, "650 nm": 52}, "permittivity_at_633_nm": {"ε1": 8.9, "ε2": 23}, "interband_ε2": {"0.5 eV": 33, "0.75 eV": 29, "1 eV": 20, "1.25 eV": 18, "1.5 eV": 20, "2 eV": 22, "3 eV": 16, "5 eV": 9.0}, "colour_CIELAB": {"L*": 76, "a*": 0, "b*": 2, "C*": 3}, "sunlight_absorbed_by_an_opaque_piece_percent": 50, "daylight_through_a_10_nm_film_percent": 21, "width_of_hyperbolic_range_eV": 0.0, "absorption_of_a_small_sphere_in_water_um2_per_um3": {"400 to 700 nm": 12, "700 to 1350 nm": 4.4}, "mean_interband_ε2_from_800_to_2500_nm": 23}, "ground_state": {"method": "r²SCAN", "program": "dft", "energy_above_hull_meV_per_atom": 0, "magnetic_order": "none"}, "notes_on_the_results": {"notes": ["The free electrons' plasma energy is 2.18 eV (2.9 along a, 1.8 along b and 1.7 along c). The plasmon is given for light polarised along a, where the crystal conducts best. That polarisation's ε₁ first rises through zero at 0.84 eV, but with an ε₂ of 17 that is too damped to count as a plasmon. The lowest zero that is sharp, or has little loss, is the plasmon at 16.52 eV.", "Up to 8 eV, the mean ε₂ of the transitions between bands has a local peak of 23 at 2.0 eV. For light polarised along a, the ε₂ of the transitions between bands is already over 1 at 0.3 eV, the lowest energy that is looked at, so no onset is given. A clear window, in which it stays under 1 just above the plasmon, is looked for only where the plasmon lies under 5 eV.", "At 633 nm, depending on the polarisation, it reflects 53% along a, 53% along b and 48% along c, a contrast of 5 points.", "The absorption of a small sphere of it in water has no strong, clear peak between 0.5 and 5 eV, but rises to 53 μm² per μm³ by 5 eV. The sphere's plasmon needs ε₁ near −3.5 and a small ε₂.", "From 3.73 eV to 5.10 eV, ε₁ is negative for one polarisation and positive for another, and that is the widest of several such stretches. But to count as hyperbolic it has to be larger in size than ε₂ in both, and no such range is 0.05 eV wide. Within that stretch it comes nearest at 4.92 eV, where ε is −0.27 + 8.9i along a, −2.3 + 8.9i along b and 1.1 + 8.8i along c."]}, "run_times": {"this_property": ["r²SCAN single point with independent-particle optics (15 atoms, 288 k-points, 144-point k-mesh for the optics, 229 bands, k·p interpolation between the k-points): 62 s on 16 vCPUs (AMD EPYC)."]}}